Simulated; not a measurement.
{"formula": "La5Mg", "space_group": "P4/mmm", "property": "orbital make-up of the electronic states", "method": {"name": "r²SCAN, with Löwdin's projections of the states", "program": "our DFT code", "known_error": "In our tests on 61 crystals, our DFT code and VASP agreed within 0.05 eV on a centre and 1 point on a share nine times in ten, but another choice of orbitals often changes a share by 10 to 60% of itself, and typically moves a centre by 0.1 eV, or by 0.3 for an early metal's d and 0.7 for a metal's p."}, "notes": ["Our DFT code projects the states on free atoms' orbitals, made orthogonal by Löwdin's method, and our own script averages over energy, so counts and shares are approximate.", "The remaining notes are on the crystal's structure and ground state.", "r²SCAN can give a metal moments that are too large, or that the real one lacks, and can choose the wrong order."], "structure": {"cell": {"a": 3.835, "c": 14.832}, "sites": [["La", "1a", 0, 0, 0], ["La", "2g", 0, 0, 0.3538], ["La", "2h", 0.5, 0.5, 0.177], ["Mg", "1d", 0.5, 0.5, 0.5]], "relaxed_in": "r²SCAN", "starting_structure": "a calculated one from the Alexandria database"}, "values": {"filled_shells": null, "shares_at_the_fermi_level_percent": null}, "ground_state": {"method": "r²SCAN", "program": "our DFT code", "energy_above_hull_meV_per_atom": 1, "magnetic_order": "antiferromagnetic"}, "notes_on_the_results": {"notes": ["A run for this analysis departs from the ground state's: the energy differs by over 25 meV per atom and a moment differs by 0.30 μB. So one of the two isn't converged, or they are in different states. For that reason its figures, which follow, don't count as the crystal's values. Filled states per atom, of the shells that this analysis covers, with their centre, and in brackets their mean energies around the 10% and the 90% mark: La 5d, 2.4 electrons at −0.84 eV (−1.82 to −0.17); La 4f, 0.1 electrons at −0.52 eV (−1.26 to −0.08). Energies are from the Fermi level, and states are counted down to −12 eV, or −17 for La 5d. A shell may have gaps between its marks, and a little weight in a distant band can pull either one far out. The d shell of La is wide enough to take in part of its neighbours' states, so its count can be too high. The f shell of La is empty in the free atom, so what is counted in it is mixed in from other states, and depends much on the projection.", "A run for this analysis departs from the ground state's: the energy differs by over 25 meV per atom and a moment differs by 0.30 μB. So one of the two isn't converged, or they are in different states. For that reason its figures, which follow, don't count as the crystal's values. States at the Fermi level, per eV and per atom of each element: La 5d 1.152 and La 4f 0.112. So the states there are 82% La 5d, 8% La 4f and 11% in other orbitals. The d shell of La is wide enough to take in part of its neighbours' states, so its share can be too high. The f shell of La is empty in the free atom, so its share depends much on the projection. All the states, of both spins, per eV and atom: 1.177 at the Fermi level. Below it they average 1.437 over 0.3 eV and 1.435 over 1.5 eV, and above it 1.394 and 1.551. Within 1.5 eV of the Fermi level, and averaged over about 0.1 eV, that density is highest (2.68) at the upper end of that range. It is lowest (0.98) at the lower end of that range."]}, "run_times": {"this_property": ["Our DFT code, r²SCAN single point with density of states, 4 runs (6 atoms, 1,445-point k-mesh for the density of states, spin-polarised): from 51 s (243 k-points) to 2.5 min (784 k-points) on 16 vCPUs (AMD EPYC), summing to 6.2 min."]}}